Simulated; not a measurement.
{"formula": "LaCuGe", "space_group": "P6_3/mmc", "property": "band gap", "method": {"name": "HSE06, without phonons or spin–orbit coupling", "program": "dft", "known_error": "In our tests HSE06 closed several narrow gaps, of up to 0.3 eV, and an optical one of 0.75 eV. A zero can also be false where the real crystal has a lower symmetry."}, "caution": "The crystal's structure or ground state is in some doubt; see the notes after the results.", "values": {"band_gap_eV": 0.0}, "structure": {"cell": {"a": 4.309, "c": 8.22}, "sites": [["La", "2a", 0, 0, 0], ["Cu", "2c", "1/3", "2/3", 0.25], ["Ge", "2d", "1/3", "2/3", 0.75]], "relaxed_in": "r²SCAN", "starting_structure": "a guess, made by putting other elements into a known structure and scaling its cell"}, "ground_state": {"method": "r²SCAN", "program": "dft", "energy_above_hull_meV_per_atom": 0, "band_gap_eV": 0.0, "magnetic_order": "none"}, "notes_on_the_results": {"notes": ["The remaining notes are on the crystal's structure and ground state.", "The crystal's relaxation began in space group P6_3mc with 6 atoms in the primitive cell, and ended within 0.03 Å of the higher symmetry of space group P6_3/mmc.", "Learned potentials relaxed some other structures of this formula and put them higher, and DFT didn't calculate them, so one may still be lower."]}, "run_times": {"this_property": ["HSE06 single point with band energies (6 atoms, 196 k-points, bands at 5 k-points): 23 s on 16 vCPUs (AMD EPYC)."]}}